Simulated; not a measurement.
{"formula": "SrMg2H6", "space_group": "P4/mmm", "property": "band gap", "method": {"name": "HSE06, without phonons or spin–orbit coupling, but for the values that name the coupling", "program": "dft", "known_error": "In our tests on 150 semiconductors to which it gave 1 to 4 eV, HSE06 missed the measured gap by 0.3 eV on average, and was up to about 1 eV too narrow in ionic ones."}, "structure": {"cell": {"a": 3.783, "c": 7.982}, "sites": [["Sr", "1a", 0, 0, 0], ["Mg", "2h", 0.5, 0.5, 0.2744], ["H", "1c", 0.5, 0.5, 0], ["H", "1d", 0.5, 0.5, 0.5], ["H", "4i", 0, 0.5, 0.2137]], "relaxed_in": "r²SCAN", "starting_structure": "a calculated one, made by putting other elements into a structure from the Materials Project or the Crystallography Open Database and relaxing it with the learned potential PET-OMat"}, "values": {"band_gap_eV": 3.76, "gap_type": "indirect, but nearly direct", "valence_top_at": "X", "conduction_bottom_at": "M", "least_direct_gap_eV": 3.78, "least_direct_gap_at": "X", "band_gap_with_spin_orbit_eV": 3.76}, "ground_state": {"method": "r²SCAN", "program": "dft", "energy_above_hull_meV_per_atom": 2, "band_gap_eV": 3.27, "magnetic_order": "none"}, "notes_on_the_results": {"notes": ["Spin–orbit coupling doesn't change the gap in r²SCAN on this structure, and so is taken not to change HSE06's."]}, "run_times": {"this_property": ["HSE06 single point with band energies (9 atoms, 75 k-points, bands at 4 k-points): 6 s on 16 vCPUs (AMD EPYC).", "r²SCAN+SOC single point with band energies (9 atoms, 72 k-points, with a search for the band edges over many further k-points): 4 s on 16 vCPUs (AMD EPYC).", "Together these used 2.7 vCPU-minutes.", "Of these, the runs added for a study of the band edges with spin–orbit coupling (methods run: r²SCAN+SOC) used 64 vCPU-seconds.", "A calculation may also rest on runs that weren't added for it."]}}